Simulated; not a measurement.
{"formula": "YFe4Ge2", "space_group": "P4_2/mnm", "property": "vacancy", "of": {"defect": "Y vacancy", "charge": 0}, "method": {"name": "r²SCAN supercell, relaxed in a fixed cell", "program": "dft", "known_error": "In 25 pure metals the vacancy's energy was 0.3 eV from the measured one on average and up to 1.1 eV off; no alloy or metallic compound was checked, and of magnetic compounds only two oxides, whose O vacancies were 0.3 and 0.9 eV too high."}, "notes": ["It is in a ferromagnetic supercell of 56 atoms that repeats every 10.5 Å.", "In the compound the chemical potential of Y is at most its element's, and wherever it is lower, the vacancy costs less by as much.", "The remaining notes are on the crystal's structure and ground state.", "r²SCAN puts the magnetic metals Cr, Fe and Co too low in energy beside many of their compounds, so one that has been made can seem unstable, most of all where that element is among its competing phases.", "r²SCAN can give a metal moments that are too large, or that the real one lacks, and can choose the wrong order."], "caution": "The crystal's structure or ground state is in some doubt; see the notes after the results.", "structure": {"cell": {"a": 7.727, "c": 3.562}, "sites": [["Y", "2a", 0, 0, 0], ["Fe", "8i", 0.1515, 0.5774, 0], ["Ge", "4f", 0.2825, 0.2825, 0]], "relaxed_in": "r²SCAN", "starting_structure": "a calculated one from the Materials Cloud three-dimensional crystals database, as copied in the data set Massive Atomic Diversity"}, "values": {"formation_energy_with_its_atom_put_in_its_element_eV": 4.01, "the_same_with_no_atom_moved_eV": 4.24, "element_as": "hcp Y (space group P6_3/mmc, ferromagnetic in r²SCAN, unlike the real metal; the moments lower that metal by about 40 meV per Y atom)", "change_of_net_moment_muB": 1.2}, "ground_state": {"method": "r²SCAN", "program": "dft", "energy_above_hull_meV_per_atom": 69, "magnetic_order": "ferromagnetic"}, "notes_on_the_results": {"notes": ["Relaxing moves the nearest atoms: 6 Ge by between 0.17 Å inwards and 0.03 Å outwards; 12 Fe by 0.01 Å outwards on average; 2 Y by 0.07 Å inwards.", "A learned potential (PET-OMat) gave DFT its first guess, and found no other low minimum by pushing the atoms around this vacancy.", "The remaining notes are on the crystal's structure and ground state.", "Another structure of this formula, one from the Materials Project in space group Pnnm, lies 26 meV per atom below the crystal."]}, "run_times": {"this_property": ["The learned potential PET-OMat, relaxations of a supercell with a vacancy (55 atoms, 1 defect position): 24 s on 16 vCPUs (AMD EPYC).", "r²SCAN relaxation in a fixed cell, 2 runs (16 k-points, spin-polarised, 5 steps): 26 s (56 atoms) and 88 s (55 atoms) on 16 vCPUs (AMD EPYC).", "r²SCAN single point, 3 runs (spin-polarised): from 15 s (14 atoms, 768 k-points) to 1.7 min (55 atoms, 192 k-points) on 16 vCPUs (AMD EPYC), summing to 2.2 min.", "r²SCAN single point (14 atoms, 64 k-points, spin-polarised): 23 s on 4 vCPUs (Intel Xeon).", "Together these used 74 vCPU-minutes.", "Its runs, timed or not, include those on the perfect crystal, but not any shared ones behind its element's energy."]}}